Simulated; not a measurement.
{"formula": "CrRhPd6", "space_group": "P4/mmm", "property": "magnetic ground state among collinear orders", "method": {"name": "r²SCAN", "program": "dft", "known_error": "On metals of V to Ni other than oxides and halides in our tests, it told rightly whether a magnet has a net moment or is an antiferromagnet in 82 of 96, made strong magnets' net moments 14% too large on average, and gave moments to 13 of 22 that have no magnetic order. Its competing phases and elements may have used any of our builds. Put on one zero, their energies agreed within 0.13 meV per atom in nine of ten, but about one magnetic run in fifty ended in another state."}, "notes": ["The moments are spins alone, and a site's is that within a sphere whose radius is about 0.4 of its atom's shortest bond.", "A label such as Pd1 counts that element's sites, in the structure's order.", "The polarisation is averaged over about 0.1 eV.", "Moments that are too large can reverse the polarisation's sign, as they do in iron.", "r²SCAN puts the magnetic metals Cr, Fe and Co too low in energy beside many of their compounds, so one that has been made can seem unstable, most of all where that element is among its competing phases.", "In our tests r²SCAN made most magnetic metals' net moments too large, a few by over half. A weak moment can be several times too large, and even a large one may not be real."], "caution": "Some of these results are doubtful; see the notes after them.", "values": {"magnetic_order": "ferrimagnetic", "kind_of_order_is_decided_in_this_method": true, "net_moment_μB_per_formula_unit": 1.14, "magnetisation_T": 0.11, "site_moments_μB": {"Cr": 3.42, "Rh": -1.08, "Pd1": -0.25, "Pd2": -0.27}, "spin_polarisation_at_fermi_level_percent": 62, "list_of_orders": [{"order": "parallel spins on Cr with Rh opposed", "energy_meV_per_magnetic_atom": 0}, {"order": "spins opposed in all of the Cr–Cr pairs at 3.91 Å and none at 5.50 Å", "energy_meV_per_magnetic_atom": 45}, {"order": "spins opposed in all of the Cr–Cr pairs at 3.91 Å and half at 5.50 Å", "energy_meV_per_magnetic_atom": 58}, {"order": "spins opposed in half of the Cr–Cr pairs at 3.91 Å and none at 5.50 Å", "energy_meV_per_magnetic_atom": 102}]}, "structure": {"cell": {"a": 5.492, "c": 3.913}, "sites": [["Cr", "1a", 0, 0, 0], ["Rh", "1c", 0.5, 0.5, 0], ["Pd", "2f", 0, 0.5, 0], ["Pd", "4k", 0.2501, 0.2501, 0.5]], "relaxed_in": "r²SCAN", "starting_structure": "a calculated one from the Alexandria database"}, "ground_state": {"method": "r²SCAN", "program": "dft", "energy_above_hull_meV_per_atom": 53}, "notes_on_the_results": {"notes": ["By their coarse meshes of k-points, the list's energies can be several meV off.", "This is the lowest state found from eight collinear starts. The list's distances and energies, per Cr, are from rougher runs with fewer k-points, on the structure relaxed from parallel spins. With the two compared states relaxed and with the full k-points, the best other state whose large spins aren't parallel lies 32 meV per Cr higher. The list leaves out further states, from +128 up.", "The ground state leaves out spin–orbit coupling, which is strong on Rh, and can change or remove the moments, and with them the order and any gap."]}}